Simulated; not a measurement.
{"formula": "V6RhSn", "space_group": "Pm-3", "property": "Mössbauer parameters", "of": {"nucleus": "119Sn"}, "method": {"name": "r²SCAN", "program": "dft", "known_error": "In our tests its isomer shifts missed 27 measured ones by 0.12 mm/s on average, and its splittings were typically a quarter off, and too large for tin(II)."}, "notes": ["The parameters are for atoms at rest. Velocities are for the γ ray of 23.87 keV. The splitting has the sign of eQVzz, for the excited level's tabulated quadrupole moment Q of −132 mb (Stone, IAEA, INDC(NDS)-0833, 2021).", "The hyperfine field rests on the calculated magnetic order, leaves out its orbital and dipolar parts, and isn't given as a value. At Sb in Pd₂MnSb it was 15% too large (Phys. Rev. C 13, OSTI 7362589).", "The isomer shift is against CaSnO₃ or SnO₂, from the density at the nucleus by a straight line that is fitted to the measured shifts of 27 sites. How well it ranks similar crystals hasn't been tested.", "Spin–orbit coupling is left out, which can move the gradients at and beside Sn. In our tests it moved some heavy elements' by next to nothing, and Bi's in Bi₂Se₃ by over half.", "The gradients are those of the magnetic state, whose order, uneven filling of the orbitals or slight distortion can give a site a gradient or an asymmetry that the structure's symmetry forbids."], "caution": "The crystal's structure or ground state is in some doubt; see the notes after the results.", "structure": {"cell": {"a": 4.85}, "sites": [["V", "6f", 0.2388, 0, 0.5], ["Rh", "1a", 0, 0, 0], ["Sn", "1b", 0.5, 0.5, 0.5]], "relaxed_in": "r²SCAN", "starting_structure": "a calculated one from the Open Quantum Materials Database"}, "values": {"sites": {"Sn": {"isomer_shift_mm_per_s": 1.5, "quadrupole_splitting_mm_per_s": -0.03, "Vzz_1e21_V_per_m2": 0.32, "asymmetry": 0, "Vzz_axis": "along ⟨111⟩", "contact_hyperfine_field_T": null}}}, "ground_state": {"method": "r²SCAN", "program": "dft", "energy_above_hull_meV_per_atom": 75, "magnetic_order": "antiferromagnetic", "kind_of_order_is_decided_in_this_method": false}, "notes_on_the_results": {"notes": ["At Sn the calculation gives a contact hyperfine field of zero.", "By Löwdin's projections, Sn's valence shell holds 1.33 s and 3.36 p electrons, of which the p orbital along the axis of Vzz holds 1.12 electrons, and the two across it 1.12 each on average. These counts move charge from anions to cations, so they compare only between sites with like neighbours, and to about 0.03 electron. In our tests an imbalance of under 0.2 electron followed the gradient poorly. In a few test crystals an s electron was worth about +3.6 mm/s of shift, and a p electron −0.4.", "The structure's symmetry would allow no gradient at Sn, but the magnetic order, or a distortion too slight to be shown, breaks that symmetry.", "The remaining notes are on the crystal's structure and ground state.", "The magnetic order is undecided, since the lowest states are too close to rank with confidence. DFT often gives a metal weak moments that the real one lacks, so this one's may not be real."]}, "run_times": {"this_property": ["r²SCAN single point with electric field gradients, 2 runs (8 atoms, spin-polarised): 3.5 min (2,000 k-points) and 5.0 min (3,456 k-points) on 16 vCPUs (AMD EPYC).", "r²SCAN single point (8 atoms, 864 k-points, spin-polarised): 94 s on 16 vCPUs (AMD EPYC).", "Together these used 2.7 vCPU-hours."]}}